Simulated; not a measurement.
{"formula": "C4H8Cl4O2Re", "space_group": "C2/c", "property": "Bader charges", "method": {"name": "r²SCAN+rVV10, with Bader's analysis of the density", "program": "our DFT code", "known_error": "In our tests on over 100 crystals, our DFT code's and VASP's mean charges of an element differed by 0.01 e in the median, and by about 0.3 e at most, in perchlorates, where our DFT code's match a calculation with all the electrons."}, "notes": ["Sites are numbered by element in the order of the structure's list, and are given only where an element's atoms differ by 0.05 e or more.", "A Bader charge is not an oxidation state: in a salt it's usually smaller, and in an alloy it also counts how the atoms share the space.", "Our own script averages the atoms' charges, and gives any maximum of the density on a bond between two like atoms of a non-metal or metalloid to those atoms.", "The values leave out spin–orbit coupling.", "The remaining notes are on the crystal's structure and ground state.", "r²SCAN+rVV10 can choose the wrong magnetic order, or give one to a crystal that really has none."], "caution": "The crystal's structure or ground state is in some doubt; see the notes after the results.", "values": {"mean_charges_e": {"Re": 2.38, "H": 0.05, "C": 0.2, "O": -0.89, "Cl": -0.45}, "charges_of_unlike_sites_e": {"H1": 0.07, "H2": 0.02, "H3": 0.05, "H4": 0.05, "H5": 0.07, "H6": 0.05, "H7": 0.03, "H8": 0.08, "C1": 0.38, "C2": 0.02, "C3": 0.02, "C4": 0.37, "O1": -1.1, "O2": -0.67}, "mean_basin_volumes_Å3": {"Re": 11.4, "H": 6.2, "C": 8.3, "O": 13.5, "Cl": 29.5}}, "structure": {"cell": {"a": 21.562, "b": 7.967, "c": 14.99, "beta": 131.86}, "sites": [["Re", "8f", 0.1394, 0.1689, 0.0073], ["H", "8f", 0.0077, 0.3451, 0.0291], ["H", "8f", 0.0172, 0.2365, 0.1868], ["H", "8f", 0.0538, 0.4435, 0.2421], ["H", "8f", 0.0958, 0.4791, 0.1294], ["H", "8f", 0.1353, 0.0196, 0.23], ["H", "8f", 0.1552, 0.1844, 0.3835], ["H", "8f", 0.1989, 0.3537, 0.3646], ["H", "8f", 0.2297, 0.1247, 0.2933], ["C", "8f", 0.0677, 0.3586, 0.1196], ["C", "8f", 0.0658, 0.3276, 0.2171], ["C", "8f", 0.152, 0.2544, 0.318], ["C", "8f", 0.1652, 0.1415, 0.251], ["O", "8f", 0.1227, 0.228, 0.1361], ["O", "8f", 0.1531, 0.119, 0.9137], ["Cl", "8f", 0.004, 0.1805, 0.6324], ["Cl", "8f", 0.132, 0.1034, 0.5523], ["Cl", "8f", 0.1409, 0.4575, -0.0059], ["Cl", "8f", 0.2217, 0.3215, 0.8209]], "relaxed_in": "r²SCAN+rVV10", "starting_structure": "a measured one from the Crystallography Open Database"}, "ground_state": {"method": "r²SCAN+rVV10", "program": "our DFT code", "energy_above_hull_meV_per_atom": 133, "magnetic_order": "antiferromagnetic", "kind_of_order_is_decided_in_this_method": false}, "notes_on_the_results": {"notes": ["The remaining notes are on the crystal's structure and ground state.", "Its volume ends 6% smaller than in the measured structure from which it began. The calculation leaves out thermal and zero-point expansion.", "The magnetic order is undecided, since the lowest states are too close to rank with confidence.", "The gap depends on the order: in r²SCAN+rVV10 and on the same k-points, another state, with a net moment of 0.5 μB per formula unit, has a gap that is 0.05 eV narrower.", "Where a spin is spread over several atoms, as here, the gap in r²SCAN+rVV10 was typically about half of HSE06's in our tests."]}, "run_times": {"this_property": ["Our DFT code, r²SCAN+rVV10 single point with Bader charges (76 atoms, 45 k-points, spin-polarised): 4.3 min on 16 vCPUs (Intel Xeon)."]}}